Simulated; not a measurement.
{"step": "SiH2I2* → SiHI2* + H*", "covered_by": "CH3*, 14 in the cell, or 10.3 a nm²", "face": "C54-TiSi₂(111)", "about": "Part of a network of reactions for the thermal atomic layer deposition of TiSi2 on itself. The slab was cut from the crystal at rev-vdW-DF2's lattice (a = 4.805, b = 8.267, c = 8.541 Å), and is 6.9 Å thick, with its lowest 42% of atoms held and Si outermost. In rev-vdW-DF2 it had the lowest surface energy of 26 endings of 9 low-index faces that aren't polar, each in its smallest cell, at chemical potentials midway between those of the film's equilibria with its two neighbouring solids. In rev-vdW-DF2's tests of this slab with Cl, CO and an adatom, a finer k-mesh than the energies' moved an energy of adsorption by up to 0.01 eV (1.1%), a wider cell (where the site was the same) by 0.006 eV (0.5%), and more held layers by 0.04 eV (3.5%), where the percentages are of those energies' mean size. The film is taken to be this form of the crystal, though it may grow in another, or be amorphous.", "method": "Plane-wave PAW DFT in our DFT code. rev-vdW-DF2 made the structures and vibrations, from starts that learned potentials proposed, and r²SCAN+rVV10, optB88-vdW and RPBE are single points on those structures. optB88-vdW is close kin to rev-vdW-DF2, so their agreement shows little. RPBE has no dispersion, so it binds large fragments too weakly, to the slab and to each other. A star marks what is adsorbed. Energies are electronic, with no zero-point energy unless they say so. PET-MAD ran with D3 dispersion. The slab is Ti24Si48, with its lowest 30 atoms held, in a cell of 1.36 nm² by 27.5 Å, with a dipole correction. Its k-mesh is 2×2 shifted for structures and 3×3 for energies, which are extrapolated from a Gaussian smearing of 0.2 eV. Each energy had a search for lower electronic states. rev-vdW-DF2's also tested for a magnet, and the other methods have spin only where it found one. In a bond or a structure the slab's atoms are marked (s) and the layer's (l), and z is from the slab's highest atom under the layer alone. Atoms count as bonded within 1.22 times the sum of their covalent radii plus 0.1 Å, and hollows of different stacking aren't told apart. Wavenumbers are with the slab held still, so by the reduced mass the stretch of a bond to one of its atoms is too low, by up to about half where that atom is much the lighter. The layer is held still too, so the stretch of a heavy atom's bond to one of its light atoms can be several times too low. The layer's copies are spectators, and whatever the equation names is added to them. Every structure has that same count, which stay whole on the slab but are arranged anew, and its energy is taken against the layer alone, as its own search arranged it, which needn't be the lowest way. What is added can squeeze the spectators into the rest of a small cell, which can cost more than on a wide face at this coverage. Only a metal atom that is added, bare or in a complex, may bond to spectators, and not if one of its ligands is their like. Any other bond to one counts as another species, and so as another step. Whether such a layer would form, or last at a process's temperature, isn't tested here. Each reactant and product is at its lowest found, in a cell of its own with the whole layer. But SiH2I2* was sought by landing the free molecule, so a lower form may lie behind a barrier. A path may pass through such a form, and the values still count from the given one.", "the_layer_alone_in_rev-vdW-DF2": {"copies_by_their_bonds": {"C to 1 Si": 9, "C to 1 Si and 1 Ti; H to 1 Ti": 3, "C to 1 Si and 1 Ti": 1, "C to 1 Si and 2 Ti; H to 1 Ti (×2)": 1}, "it_rebuilds_the_face": "It moves atoms of the slab by up to about 1.6 Å."}, "search": "The learned potential PET-MAD began 18 scans and 40 guesses with the bonds half made, tried tops in 48 further arrangements of the spectators, and refined the lowest. DFT tried 3 of its lowest paths, and a lower one may exist. Moves between sites, of the spectators too, are taken to be faster than the step.", "known_errors": ["Against 15 barriers of small molecules on Ru, Rh, Ir and NiAl, derived from measurements (three are those of functionals that match molecular beams, one of them RPBE), the mean absolute error was 0.41 eV (46% of the mean size) in rev-vdW-DF2, 0.50 (55%) in r²SCAN+rVV10, 0.35 (39%) in optB88-vdW and 0.16 (18%) in RPBE. On average rev-vdW-DF2 put the 7 from the gas 0.56 eV (77%) too low, the 5 splittings on the surface 0.29 eV (31%) too low and the 3 recombinations 0.28 eV (22%) too high. In rev-vdW-DF2, 29 differences between them of over 0.2 eV (0.87 on average) were 58% off, and 86% had the right sign. So rev-vdW-DF2 missed our pass mark (0.2 eV and 25%, with differences under 50% off and 85% right in sign). RPBE met it. Trends between faces are barely tested. No measured case had a halogen, a precursor or a large ligand, or was on Mo or a silicide.", "That check is of clean faces. Among spectators only two values were checked, water's binding among O on Ru and CO's barrier to burning among O on Rh (with 0.44 of a layer, against the measured 0.5), and the mean absolute error was 0.18 eV (20% of the mean size) in rev-vdW-DF2, 0.33 (37%) in r²SCAN+rVV10, 0.18 (21%) in optB88-vdW and 0.27 (30%) in RPBE. These are too few for a pass.", "A lower arrangement may exist. A fragment that is no step's reactant has seldom had such a start.", "Of 161 random states and tops on covered faces, a search twice as long from another seed found one lower by over 0.1 eV for 29 (18%), by 1.12 eV at most, and only a higher one for 25. It found one for 1 of the 2 that had none.", "In 14 random cases with no spin in the narrower cells, VASP's r²SCAN+rVV10 gave the saddles' heights over their two ends within 0.008 eV of this program's on average (1.0% of their mean size), and 0.04 eV at worst."], "outcome": "The top is a saddle that was converged on DFT's forces, with a negative curvature along its mode. DFT relaxations from its two sides gave the structures before and after it. Those could stop at 0.05 eV/Å, so either may be a shelf and no true minimum.", "top_above_the_reactants_eV": {"covered": {"rev-vdW-DF2": 1.43, "r²SCAN+rVV10": 1.49, "optB88-vdW": 1.54, "RPBE": 1.9, "range": "0.47 eV, 30% of their mean size (0.11 eV without RPBE)"}}, "top_above_the_free_molecule_eV": {"covered": {"r²SCAN+rVV10": 1.03, "optB88-vdW": 0.93, "RPBE": 2.15, "signs": "agree"}}, "top_above_the_products_eV": {"covered": {"rev-vdW-DF2": 0.93, "r²SCAN+rVV10": 0.91, "optB88-vdW": 1.0, "RPBE": 1.01, "range": "0.10 eV, 10% of their mean size (0.09 eV without RPBE)"}}, "reaction_energy_eV": {"covered": {"rev-vdW-DF2": 0.5, "r²SCAN+rVV10": 0.59, "optB88-vdW": 0.54, "RPBE": 0.9, "range": "0.40 eV, 63% of their mean size (0.09 eV without RPBE)", "signs": "agree"}, "clean": {"rev-vdW-DF2": -0.89, "r²SCAN+rVV10": -0.86, "optB88-vdW": -0.79, "RPBE": -0.71}}, "rates": {"about": "By transition-state theory, at kT/h over the highest in free energy of the top and the two sides, with no tunnelling, diffusion or count of equivalent paths. Where two fragments meet, a constant is per site, and is to be multiplied by both coverages. The adsorbate's atoms vibrate harmonically on a rigid slab, with imaginary modes and those under 50 cm⁻¹ raised to that, which understates the entropy of what is loosely bound. They leave out the layer's own vibrations and the entropy of its arrangements.", "°C": [200, 300, 400], "forward": {"rev-vdW-DF2_zero_point_change_to_the_top_eV": -0.08, "rev-vdW-DF2_prefactor_over_the_top_at_300_°C_per_s": "2.2e+12", "log10_rate_constant_per_s": {"rev-vdW-DF2": [-2.1, 0.4, 2.2], "r²SCAN+rVV10": [-2.8, -0.1, 1.8], "optB88-vdW": [-3.2, -0.5, 1.5], "RPBE": [-7.1, -3.7, -1.3], "range": [5.0, 4.1, 3.5], "range_without_RPBE": [1.1, 0.9, 0.7]}}, "backward": {"rev-vdW-DF2_zero_point_change_to_the_top_eV": -0.04, "rev-vdW-DF2_prefactor_over_the_top_at_300_°C_per_s": "1.6e+12", "log10_rate_constant_per_s": {"rev-vdW-DF2": [2.7, 4.4, 5.6], "r²SCAN+rVV10": [2.9, 4.6, 5.7], "optB88-vdW": [1.9, 3.7, 5.0], "RPBE": [1.8, 3.7, 5.0], "range": [1.1, 0.9, 0.7], "range_without_RPBE": [1.0, 0.9, 0.7]}}, "from_the_gas": {"about": "Of an ideal gas that is trapped at every collision, and then either leaves or takes this step, on 15 sites a nm². It assumes a free way to where the path begins, which may be a ready hole in the layer, so the real chance may be orders of magnitude lower.", "collisions_per_site_and_s_at_10_Pa": [4800.0, 4400.0, 4000.0], "log10_chance_per_collision_if_the_way_in_is_free": {"rev-vdW-DF2": [-14.7, -12.8, -11.4], "r²SCAN+rVV10": [-15.2, -13.2, -11.8], "optB88-vdW": [-14.2, -12.3, -11.0], "RPBE": [-27.1, -23.0, -20.1], "range": [12.9, 10.7, 9.1], "range_without_RPBE": [1.0, 0.9, 0.8]}}}, "in_rev-vdW-DF2": {"apart": {"SiH2I2*": "it lies clear of the slab", "H*": "H to 1 Si and 1 Ti", "SiHI2*": "it lies clear of the slab"}, "along_the_path": {"before": {"eV_against_the_top_on_the_structures_mesh": -1.36, "parting_Si2–H3_Å": 1.48, "bonded": "it lies clear of the slab"}, "top": {"eV_against_the_top_on_the_structures_mesh": 0.0, "parting_Si2–H3_Å": 2.43, "bonded": "H to 1 Si"}, "after": {"eV_against_the_top_on_the_structures_mesh": -0.72, "parting_Si2–H3_Å": 4.14, "bonded": "H to 1 Si and 1 Ti"}}, "at_the_top": {"bonds_to_the_slab_Å": {"H3–Si(s)": [1.58]}, "own_bonds_Å": {"I1–Si2": 2.54, "Si2–H4": 1.52, "Si2–I5": 2.56}, "bader_charge_e": -0.91, "bader_charges_e": {"I1": -0.47, "Si2": 1.22, "H3": -0.56, "H4": -0.63, "I5": -0.47}, "work_function_eV": {"the_layer_alone": 3.66, "with_it": 4.83}, "wavenumbers_cm-1": "12i 26 28 35 41 72 99 190 283 315 610 695 863 1641 1998", "to_the_nearest_spectators_Å": ["H3–H(l) 2.06", "H3–H(l) 2.37", "Si2–H(l) 2.45"], "structure_Å": "I1 0.00 0.00 4.78; Si2 0.34 2.11 3.42; H3 0.96 1.29 1.22; H4 1.60 2.65 4.06; I5 -1.29 3.83 4.40; Si(s) 2.45 1.24 0.72; H(l) -0.51 -0.15 1.39; H(l) 0.86 -0.91 0.34; H(l) 0.18 3.05 1.16"}}, "notes": ["On the clean face's lowest proposed path DFT found no saddle, as it only falls towards the products, so there is no top to compare.", "SiH2I2* is bound differently on the clean face (I to 1 Ti), so the two faces' values are of unlike states.", "SiHI2* is bound differently on the clean face (I to 1 Si; Si to 1 Si and 1 Ti), so the two faces' values are of unlike states.", "In RPBE the reactant lies above the free molecule at this structure, so barriers and rates from that state mean little there."], "doubts": ["Some of these results are doubtful; see the notes after them."], "notes_on_the_results": {"doubts": ["SiH2I2*, with the layer, moves an atom of the slab by about 1.66 Å, so it doesn't simply lie on the face as that was cut.", "SiH2I2* on the clean face has a pose 0.46 eV lower in rev-vdW-DF2 that counts as broken, though its Si–H distance is only 2.06 Å, so its energy depends on where a bond is taken to end.", "In rev-vdW-DF2 2 of 5 starts of SiH2I2* on the clean face didn't stay as they were. The lowest of those became SiHI2* + H*, 0.46 eV below the given state, which may be short-lived.", "On PET-MAD 17 of 112 starts of SiH2I2* on the clean face broke up, so it may split as it lands. Its state is only the lowest that stayed whole.", "H*, with the layer, moves an atom of the slab by about 1.65 Å, so it doesn't simply lie on the face as that was cut.", "SiHI2*, with the layer, moves an atom of the slab by about 1.64 Å, so it doesn't simply lie on the face as that was cut.", "SiHI2* has no bond to the surface, but a Bader charge of -0.53 e in rev-vdW-DF2. The energy of such a transfer of charge depends on the cell's area, and these functionals tend to overstate it.", "The top, with the layer, moves an atom of the slab by about 1.68 Å, so it doesn't simply lie on the face as that was cut.", "The top is taken against the reactant's rearranged layer too.", "Past the top one product has yet to bond to the surface. DFT didn't follow the rest of the way, so the barrier may be too low."]}, "run_times": ["a search for a fragment's layers with the learned potential PET-MAD (168 atoms): 6,295 s on 16 vCPUs (AMD EPYC).", "anneals by molecular dynamics, and relaxations with a learned potential, and not DFT (128 atoms): 128 s on one shared H100.", "relaxations with a learned potential, and not DFT (128 atoms): 2 s on one shared H100.", "rev-vdW-DF2 relaxation of a slab in our DFT code, 5 runs (128 atoms): 101 to 312 s each on 16 vCPUs (AMD EPYC, Intel Xeon).", "rev-vdW-DF2 single point on a slab in our DFT code, with a search for lower electronic states, 6 runs (128 to 133 atoms): 39 to 401 s each on 16 vCPUs (AMD EPYC, Intel Xeon).", "a search for a fragment's poses with the learned potential PET-MAD (77 atoms): 744 s on 16 vCPUs (AMD EPYC).", "a search for a step's saddles with the learned potential PET-MAD, 2 runs (77 to 133 atoms): 1,376 to 1,530 s each on 16 vCPUs (AMD EPYC).", "a search for a fragment's poses among spectators with the learned potential PET-MAD (133 atoms): 1,170 s on 16 vCPUs (AMD EPYC).", "rev-vdW-DF2 search for a saddle and its ends in our DFT code, with the learned potential PET-MAD choosing the steps (133 atoms): 1,044 s on 16 vCPUs (AMD EPYC).", "r²SCAN+rVV10 single point on a slab in our DFT code, with a search for lower electronic states, 3 runs (128 to 133 atoms): 224 to 388 s each on 16 vCPUs (Intel Xeon).", "optB88-vdW single point on a slab in our DFT code, with a search for lower electronic states, 3 runs (128 to 133 atoms): 56 to 153 s each on 16 vCPUs (AMD EPYC, Intel Xeon).", "RPBE single point on a slab in our DFT code, with a search for lower electronic states, 3 runs (128 to 133 atoms): 42 to 88 s each on 16 vCPUs (AMD EPYC, Intel Xeon).", "rev-vdW-DF2 force constants of an adsorbate by finite differences in our DFT code (133 atoms): 367 s on 16 vCPUs (AMD EPYC)."]}